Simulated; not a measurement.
{"formula": "TiRh2Pd", "space_group": "P4/mmm", "property": "optical response and colour of a metal", "method": {"name": "r²SCAN", "program": "dft", "known_error": "In our tests on 21 metals, its reflectance near 633 nm missed the measured one by 4 percentage points in the median, but by 19 to 28 in copper, TiN and AuAl₂, and in an earlier test by 38 in VN."}, "notes": ["The spectrum is that of independent particles, without local fields or spin–orbit coupling. The free electrons' damping isn't calculated, but taken as 0.1 eV. The transitions between bands are smeared by 0.1 eV, and their lifetimes, which would smooth peaks and dips, are left out.", "A reflectance is a flat surface's at normal incidence, and the colour is that of its mirror reflection in daylight. They and ε are means over polarisations. The film is free-standing and has that mean ε, and the sunlight is AM1.5G. The sphere is far smaller than the wavelength, and a value for a range is a mean over photon energy. The dip is the lowest clear local minimum from 390 to 750 nm, and its place is only rough.", "The lowest plasmon is taken as the first energy at which ε₁ rises through zero with an ε₂ under 2, or under 5 if that zero is sharp. The strongest peak of energy loss can lie far higher. Over 8 eV ε₁ often grazes zero, so the plasmon can be many eV wide, and another zero could have counted. Its energy hasn't been tested against measurement."], "structure": {"cell": {"a": 3.881, "c": 3.764}, "sites": [["Ti", "1a", 0, 0, 0], ["Rh", "2e", 0, 0.5, 0.5], ["Pd", "1c", 0.5, 0.5, 0]], "relaxed_in": "r²SCAN", "starting_structure": "a calculated one from the Alexandria database"}, "values": {"unscreened_plasma_energy_of_free_electrons_eV": 5.43, "least_unscreened_plasma_energy_over_polarisations_eV": 5.17, "polarisation_of_plasmon_and_onset": "none, as they are those of the mean ε", "lowest_plasmon_eV": 9.47, "interband_onset_eV": null, "reflectance_percent": {"450 nm": 69, "550 nm": 65, "633 nm": 65, "650 nm": 66}, "permittivity_at_633_nm": {"ε1": 3.1, "ε2": 46}, "dip_in_reflectance": {"wavelength_nm": 430, "reflectance_percent": 67}, "interband_ε2": {"0.5 eV": 24, "0.75 eV": 46, "1 eV": 35, "1.25 eV": 33, "1.5 eV": 42, "2 eV": 45, "3 eV": 27, "5 eV": 6.3}, "colour_CIELAB": {"L*": 85, "a*": 0, "b*": -3, "C*": 3}, "sunlight_absorbed_by_an_opaque_piece_percent": 35, "daylight_through_a_10_nm_film_percent": 8, "width_of_hyperbolic_range_eV": 0.0, "absorption_of_a_small_sphere_in_water_um2_per_um3": {"400 to 700 nm": 6.8, "700 to 1350 nm": 2.8}, "mean_interband_ε2_from_800_to_2500_nm": 37}, "ground_state": {"method": "r²SCAN", "program": "dft", "energy_above_hull_meV_per_atom": 39, "magnetic_order": "none"}, "notes_on_the_results": {"notes": ["The free electrons' plasma energy is 5.43 eV (5.6 across c and 5.2 along c). The mean ε₁ first rises through zero at 0.98 eV, but with an ε₂ of 40 that is too damped to count as a plasmon. The lowest zero that is sharp, or has little loss, is the plasmon at 9.47 eV.", "Up to 8 eV, the mean ε₂ of the transitions between bands has local peaks of 46 at 0.8 eV and 52 at 1.7 eV. It is already over 1 at 0.3 eV, the lowest energy that is looked at, so no onset is given. A clear window, in which it stays under 1 just above the plasmon, is looked for only where the plasmon lies under 5 eV.", "At 633 nm, by axis, ε is −0.47 + 44i across c and 10 + 51i along c.", "The absorption of a small sphere of it in water has no strong, clear peak between 0.5 and 5 eV, but rises to 65 μm² per μm³ by 5 eV. The sphere's plasmon needs ε₁ near −3.5 and a small ε₂.", "From 0.72 eV to 1.06 eV, ε₁ is negative for one polarisation and positive for another, and that is the widest of several such stretches. But to count as hyperbolic it has to be larger in size than ε₂ in both, and no such range is 0.05 eV wide. Within that stretch it comes nearest at 0.92 eV, where ε is −4.9 + 49i across c and 4.0 + 36i along c."]}, "run_times": {"this_property": ["r²SCAN single point with independent-particle optics (4 atoms, 1,008 k-points, 252-point k-mesh for the optics, 72 bands, k·p interpolation between the k-points): 36 s on 4 vCPUs (AMD EPYC)."]}}